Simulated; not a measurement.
{"formula": "TiV8", "space_group": "C2/m", "property": "pair of antisites", "of": {"defect": "Ti and V on each other's sites", "charge": 0}, "method": {"name": "r²SCAN supercell, relaxed in a fixed cell", "program": "dft", "known_error": "It wasn't checked against measurement; in seven tests a larger cell changed it by up to 0.34 eV, and may change it by more where the two atoms aren't neighbours or leave their sites."}, "notes": ["Two nearby atoms of unlike elements, from among Ti and V, were exchanged in an antiferromagnetic supercell of 81 atoms that repeats every 11.3 Å, and all atoms were relaxed in the fixed cell.", "An element's sites are numbered in the order in which the structure lists them.", "The remaining notes are on the crystal's structure and ground state.", "r²SCAN can give a metal moments that are too large, or that the real one lacks, and can choose the wrong order."], "caution": "The crystal's structure or ground state is in some doubt; see the notes after the results.", "structure": {"cell": {"a": 9.151, "b": 4.277, "c": 7.87, "beta": 124.39}, "sites": [["Ti", "2a", 0, 0, 0], ["V", "4i", 0.0032, 0, 0.664], ["V", "4i", 0.3283, 0, 0.6609], ["V", "4i", 0.3342, 0, 0.0078], ["V", "4i", 0.339, 0, 0.341]], "relaxed_in": "r²SCAN", "starting_structure": "a calculated one from the Alexandria database"}, "values": {"energy_to_exchange_two_nearby_atoms_eV": -0.02}, "ground_state": {"method": "r²SCAN", "program": "dft", "energy_above_hull_meV_per_atom": 0, "magnetic_order": "antiferromagnetic"}, "notes_on_the_results": {"notes": ["The cheapest pair is Ti–V4 (2.72 Å), whose exchange takes −0.02 eV. Since that is below zero, the crystal is lower with some atoms exchanged than in this order.", "The mean distance to the atoms that were nearest to each site goes from 2.67 to 2.61 Å with V on Ti's site and from 2.61 to 2.67 Å with Ti on V4's site.", "A learned potential (PET-OMat) gave DFT its first guesses, and found no other low minimum by pushing the atoms around this pair, leaving aside any in which it goes back. Also relaxed: Ti–V2 (3.07 Å), 0.06 eV higher; Ti–V1 (2.66 Å), 0.08 eV higher; Ti–V3 (2.64 Å), 0.11 eV higher; Ti–V3 (3.02 Å), 0.21 eV higher.", "The remaining notes are on the crystal's structure and ground state.", "The crystal's relaxation moved far from the starting structure.", "The crystal's relaxation began in space group I4/mmm with 9 atoms in the primitive cell, and didn't keep that symmetry."]}, "run_times": {"this_property": ["The learned potential PET-OMat, relaxations of a supercell with an antisite pair (81 atoms, 5 defect positions): 31 s on 16 vCPUs (AMD EPYC).", "r²SCAN relaxation in a fixed cell, 6 runs (81 atoms, 3×3×3 k-mesh, spin-polarised): from 97 min (3 steps) to 3.3 h (4 steps) on 16 vCPUs, summing to 17 h.", "r²SCAN single point, 20 runs (spin-polarised): from 96 s (9 atoms, 243 k-points) to 95 min (81 atoms, 3×3×3 k-mesh) on 16 vCPUs, summing to 20 h.", "r²SCAN single point, 4 runs (81 atoms, 5×5×5 k-mesh, spin-polarised): 70 min to 2.7 h each on 32 vCPUs, summing to 7.2 h.", "Together these used 812 vCPU-hours.", "Its runs, timed or not, include those on the perfect crystal."]}}